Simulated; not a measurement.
{"formula": "Cs3CePm2S6", "space_group": "C2/m", "property": "magnetic ground state among collinear orders", "method": {"name": "r²SCAN+rVV10", "program": "our DFT code", "known_error": "On compounds of Ce, Yb and the actinides in our tests, it told rightly whether a magnet has a net moment or is an antiferromagnet in 29 of 41, and gave moments to 30 of 43 that have no magnetic order. Its competing phases and elements may have used any of our builds. Put on one zero, their energies agreed within 0.13 meV per atom in nine of ten, but about one magnetic run in fifty ended in another state."}, "notes": ["The moments are spins alone, and a site's is that within a sphere whose radius is about 0.4 of its atom's shortest bond.", "Pm is calculated as trivalent, with its 4f electrons held in the core, so their moment and levels are left out. Its PAW file is pslibrary's, regenerated with an added f projector that was set by agreement with VASP.", "r²SCAN leaves the 4f electron of trivalent Ce at the Fermi level, which can make an insulator a metal. A partly filled 4f shell has several states in r²SCAN, and a calculation can end in one that is up to 0.1 eV per atom above the lowest.", "Beside the open 4f shell of trivalent Ce, Eu or Yb, the gap in r²SCAN+rVV10 usually opens at the 4f levels, and was 4 to 8 times too narrow in our tests on five oxides.", "The moment on Ce is the spin alone, without the orbital moment, which opposes the spin and is usually larger."], "caution": "Some of these results are doubtful; see the notes after them.", "structure": {"cell": {"a": 7.276, "b": 12.603, "c": 8.403, "beta": 106.78}, "sites": [["Cs", "2a", 0, 0, 0], ["Cs", "4g", 0, 0.3337, 0], ["Ce", "2d", 0, 0.5, 0.5], ["Pm", "4h", 0, 0.1667, 0.5], ["S", "4i", 0.2262, 0, 0.6874], ["S", "8j", 0.2307, 0.3318, 0.6876]], "relaxed_in": "r²SCAN+rVV10", "starting_structure": "a calculated one from the Alexandria database"}, "values": {"magnetic_order_without_the_4f_moments_of_Pm": "ferromagnetic", "kind_of_order_is_decided_in_this_method": false, "net_moment_without_the_4f_moments_of_Pm_μB_per_formula_unit": 1.0, "magnetisation_without_the_4f_moments_of_Pm_T": 0.032, "site_moments_without_the_4f_moments_of_Pm_μB": {"Ce": 0.99}, "list_of_orders": [{"order": "spins opposed in none of the Ce–Ce pairs at 7.28 Å and all at 8.40 Å", "energy_meV_per_magnetic_atom": -0.6}, {"order": "spins opposed in 2/3 of the Ce–Ce pairs at 7.28 Å and none at 8.40 Å", "energy_meV_per_magnetic_atom": -0.3}, {"order": "spins opposed in 2/3 of the Ce–Ce pairs at 7.28 Å and all at 8.40 Å", "energy_meV_per_magnetic_atom": -0.3}, {"order": "parallel spins", "energy_meV_per_magnetic_atom": 0}]}, "ground_state": {"method": "r²SCAN+rVV10", "program": "our DFT code", "energy_above_hull_meV_per_atom": 3}, "notes_on_the_results": {"notes": ["By their coarse meshes of k-points, the list's energies can be several meV off.", "The magnetic order is undecided, since the lowest states are too close to rank with confidence. One of them has opposed spins and no net moment, and the values are for another. The spins lie 7.3 Å or more apart and hardly couple, so they would be paramagnetic at all but the lowest temperatures.", "This is the lowest state found from seven collinear starts. The list's distances and energies, per Ce, are from rougher runs with fewer k-points, on the structure relaxed from parallel spins. With the full k-points, and relaxed only where that promised a gain, the best other state lies within 0.1 meV per Ce of it. The list leaves out the state without moments, which lies at +639."]}}